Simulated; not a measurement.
{"formula": "C14H13Ag2NO5P2", "space_group": "P-1", "property": "band gap", "method": {"name": "HSE06, without phonons or spin–orbit coupling, but for the values that name the coupling", "program": "dft", "known_error": "In our tests on crystals other than halides to which it gave 4 to 6 eV, HSE06 missed 14 measured band gaps by 0.4 eV on average, nearly always too narrow, and 28 edges of absorption by as much, either way."}, "notes": ["Coordinates of k are in the reciprocal axes of the conventional cell."], "caution": "The crystal's structure or ground state is in some doubt; see the notes after the results.", "values": {"band_gap_eV": 4.13, "gap_type": "indirect", "valence_top_at": "zone-boundary point k = (0.5, 0.5, 0.5)", "conduction_bottom_at": "Γ", "least_direct_gap_eV": 4.19, "least_direct_gap_at": "Γ", "band_gap_with_spin_orbit_eV": 4.09}, "structure": {"cell": {"a": 5.807, "b": 10.892, "c": 12.771, "alpha": 82.4, "beta": 85.63, "gamma": 85.89}, "sites": [["Ag", "2i", 0.1865, 0.4695, 0.4218], ["Ag", "2i", 0.2566, 0.7054, 0.479], ["C", "2i", 0.0273, 0.3289, 0.1255], ["C", "2i", 0.0689, 0.7058, 0.0484], ["C", "2i", 0.0906, 0.2871, 0.0284], ["C", "2i", 0.1773, 0.0866, 0.7305], ["C", "2i", 0.1997, 0.6243, 0.8536], ["C", "2i", 0.2462, 0.9686, 0.7775], ["C", "2i", 0.2629, 0.1487, 0.4092], ["C", "2i", 0.2612, 0.017, 0.439], ["C", "2i", 0.2928, 0.6564, 0.0287], ["C", "2i", 0.3161, 0.1858, 0.7325], ["C", "2i", 0.3586, 0.6173, 0.9311], ["C", "2i", 0.4086, 0.9521, 0.1701], ["C", "2i", 0.4519, 0.9496, 0.8282], ["C", "2i", 0.4744, 0.8344, 0.2191], ["P", "2i", 0.2217, 0.3356, 0.6692], ["P", "2i", 0.2979, 0.5782, 0.7276], ["O", "2i", 0.0376, 0.6589, 0.3361], ["O", "2i", 0.1234, 0.627, 0.6478], ["O", "2i", 0.2893, 0.4266, 0.7495], ["O", "2i", 0.3594, 0.3654, 0.564], ["O", "2i", 0.4554, 0.3922, 0.2975], ["N", "2i", 0.2587, 0.9113, 0.4634], ["H", "2i", 0.018, 0.7382, 0.124], ["H", "2i", 0.0143, 0.1027, 0.6933], ["H", "2i", 0.1515, 0.3252, 0.1855], ["H", "2i", 0.1037, 0.1848, 0.3724], ["H", "2i", 0.1383, 0.8916, 0.7764], ["H", "2i", 0.2653, 0.2491, 0.0117], ["H", "2i", 0.2775, 0.1949, 0.4792], ["H", "2i", 0.2483, 0.9671, 0.1305], ["H", "2i", 0.3624, 0.7586, 0.2206], ["H", "2i", 0.4101, 0.1718, 0.3537], ["H", "2i", 0.4167, 0.6483, 0.089], ["H", "2i", 0.5025, 0.8576, 0.866], ["H", "2i", 0.5344, 0.5813, 0.9144]], "relaxed_in": "r²SCAN+rVV10", "starting_structure": "a measured one from the Crystallography Open Database"}, "ground_state": {"method": "r²SCAN+rVV10", "program": "dft", "energy_above_hull_meV_per_atom": 198, "band_gap_eV": 2.89, "magnetic_order": "none"}, "notes_on_the_results": {"notes": ["The gap with spin–orbit coupling is HSE06's, less the 0.04 eV that the coupling takes from the gap in r²SCAN on this structure.", "The remaining notes are on the crystal's structure and ground state.", "The crystal's relaxation moved far from the starting structure.", "Its volume ends 6% smaller than in the measured structure from which it began. The calculation leaves out thermal and zero-point expansion."]}, "run_times": {"this_property": ["HSE06 single point with band energies (74 atoms, 8 k-points, bands at 4 k-points): 46 s on 32 vCPUs (AMD EPYC).", "r²SCAN single point, 2 runs (74 atoms): 13 s (16 k-points) and 31 s (60 k-points) on 16 vCPUs (AMD EPYC).", "r²SCAN single point with band energies, 2 runs (74 atoms, 16 k-points): 34 s (bands at 46 k-points) and 42 s (bands at 61 k-points) on 16 vCPUs (AMD EPYC).", "r²SCAN+SOC single point with band energies (74 atoms, 16 k-points, with a search for the band edges over many further k-points): 50 s on 16 vCPUs (AMD EPYC).", "Together these used 70 vCPU-minutes.", "Of these, the runs added for a study of the band edges with spin–orbit coupling (methods run: r²SCAN, r²SCAN+SOC) used 45 vCPU-minutes.", "A calculation may also rest on runs that weren't added for it."]}}